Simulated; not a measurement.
{"material": "amorphous Si₄₉Na₃₁Ge₁₄Al₆ oxide", "family": "silicate glasses and oxynitrides", "design": {"base": "Si", "second": "Al", "second_percent": 6, "third": "Ge", "third_percent": 14, "fourth": "Na", "fourth_percent": 31, "nitrogen": 0}, "nominal_atomic_percent": {"Al": 2.4, "Ge": 5.59, "Na": 12.38, "O": 60.08, "Si": 19.56}, "method": "One cell of this glass, which learned potentials quenched from the melt and DFT then relaxed. One cell's values scatter about the glass's. Springs kept the hot anions from pairing. So fast a quench leaves more disorder than a real glass has, and the composition may really crystallise or unmix. VASP then calculated the cells in r²SCAN+rVV10 at one k-point, without spin. A cell counts as relaxed if no force is over 0.15 eV/Å. A learned potential proposes how the ions follow a strain or a field, and directions in which it slides are pinned. That can leave one cell's modulus a fifth too high. The moduli are Voigt's averages, an upper bound. Neighbours are counted within 1.32 times the cation's usual distance to its three nearest anions, and their means are over the cations. The mean bond length averages each kind of bond's median. The formation energy is from the elements' crystals and molecules, whose runs had their own cutoff and k-meshes, with no correction. The electrons' responses are plain r²SCAN's. The spectrum is of independent electrons on a finer mesh, with the empty bands raised by HSE06's shift. Tauc's line is fitted where α is 30,000 to 200,000 per cm, and no gap is given where it ends well below the cells' lowest transitions. The index is at 633 nm, from ε∞ in a finite field, with that spectrum's dispersion.", "check_against_measurements": {"summary": "Against measurements on dense films and bulk glasses of oxides and oxynitrides, this method's mean error, and its root-mean-square error in a change, were: density 1% low and 5% (45 cases); Young's modulus 18% low and 21% (29 cases); index 1% high and 3% (34 cases); dielectric constant κ 3% low and 37% (76 cases); Tauc gap 13% low and 23% (31 cases, and 1 with no value). Over amorphous materials of all sorts, they were 1% high and 2% for 50 bond lengths, and 1% high and 13% for 53 coordination numbers. No formation energy or thermal conductivity was compared.", "properties": {"density": {"bar": "met", "least_change_taken_as_resolved": "12%"}, "Young's modulus": {"bar": "missed, with an error in a change of 21% (23% among films), against a bar of 11% and 64% for predicting no change", "least_change_taken_as_resolved": "26%"}, "refractive index": {"bar": "missed, with an error in a change of 4.1% among films, against a bar of 3.5% and 19% for predicting no change", "least_change_taken_as_resolved": "7%"}, "dielectric constant κ": {"bar": "missed, with an error in a change of 37% (45% among films), against a bar of 15% and 90% for predicting no change", "least_change_taken_as_resolved": "57%"}, "Tauc gap": {"bar": "missed, with an error in a change of 23%, against a bar of 9% and 39% for predicting no change", "least_change_taken_as_resolved": "26%"}, "mean bond length": {"bar": "missed, with an error in a change of 2.7% among films, against a bar of 2% and 22% for predicting no change", "least_change_taken_as_resolved": "4%"}, "mean coordination number": {"bar": "missed, with an error in a change of 13% (15% among films), against a bar of 10% and 69% for predicting no change", "least_change_taken_as_resolved": "17%"}}}, "atoms_in_the_cell": {"Al": 2, "Ge": 6, "Na": 12, "O": 59, "Si": 19}, "density_g_per_cm3": 2.724, "youngs_modulus_gpa": 59.666, "mean_coordination": 4.436, "mean_bond_length_angstrom": 1.947, "formation_energy_ev_per_atom": -2.631, "static_dielectric_constant": 6.122, "refractive_index": 1.535, "tauc_gap_ev": 5.147, "bulk_modulus_gpa": 31.408, "shear_modulus_gpa": 25.21, "electronic_dielectric_constant": 2.323, "hse06_gap_between_levels_at_gamma_ev": 4.704, "failures": [], "structure_from_the_learned_potential": {"cubic_cell_side_angstrom": 11.219, "positions_angstrom": {"Al": [[5.095, 10.643, 1.726], [8.239, 10.488, 7.768]], "Ge": [[6.93, 5.202, 8.823], [0.691, 5.128, 3.447], [3.308, 1.627, 0.876], [5.731, 4.407, 5.969], [4.034, 1.826, 6.453], [7.793, 6.861, 0.989]], "Na": [[8.672, 3.936, 3.488], [4.032, 3.951, 3.038], [10.373, 4.624, 8.738], [1.935, 10.263, 0.339], [4.657, 7.813, 10.274], [2.091, 4.352, 6.133], [9.687, 7.696, 8.88], [11.165, 5.54, 0.319], [4.225, 11.063, 9.325], [6.573, 1.055, 4.482], [2.285, 2.55, 9.058], [6.718, 2.037, 8.552]], "O": [[4.812, 2.599, 1.022], [5.291, 5.852, 8.933], [0.956, 10.677, 8.972], [9.206, 7.948, 0.878], [4.951, 6.976, 3.807], [1.113, 8.33, 7.901], [6.786, 1.281, 10.898], [0.379, 6.41, 9.574], [0.247, 9.258, 3.128], [3.407, 4.008, 7.902], [9.949, 10.963, 4.677], [5.075, 9.313, 2.795], [6.763, 4.093, 7.349], [0.886, 1.661, 3.659], [11.216, 1.678, 1.079], [4.978, 2.92, 5.382], [2.919, 9.153, 9.803], [9.106, 8.596, 4.207], [4.618, 5.692, 6.403], [8.431, 5.937, 8.719], [2.772, 1.112, 10.59], [7.951, 9.207, 6.646], [10.738, 9.871, 11.081], [0.651, 5.921, 7.03], [8.586, 0.696, 6.837], [3.723, 9.008, 5.099], [0.471, 3.349, 10.159], [8.649, 2.086, 4.626], [8.156, 10.2, 11.153], [2.306, 2.784, 1.786], [7.419, 6.586, 2.705], [2.235, 4.784, 4.001], [0.548, 6.64, 2.501], [10.335, 1.001, 9.909], [5.518, 10.278, 0.023], [9.622, 9.96, 8.7], [4.578, 1.554, 8.008], [4.312, 0.307, 5.511], [6.915, 10.806, 8.929], [2.311, 2.127, 5.984], [8.677, 5.315, 0.718], [6.238, 0.73, 2.196], [9.29, 3.01, 10.998], [0.875, 7.529, 4.953], [9.726, 7.278, 6.318], [10.68, 5.341, 4.741], [7.222, 7.172, 5.264], [2.997, 10.138, 7.373], [2.658, 8.117, 2.957], [7.005, 4.002, 10.153], [9.367, 10.284, 2.175], [2.899, 6.543, 8.366], [7.295, 3.177, 1.444], [11.012, 1.556, 6.019], [3.505, 0.153, 1.814], [11.181, 3.883, 2.424], [6.422, 4.885, 4.407], [6.523, 7.134, 11.174], [1.753, 10.92, 5.208]], "Si": [[9.985, 9.808, 3.587], [10.701, 10.687, 9.621], [0.785, 2.455, 2.26], [8.48, 8.122, 5.634], [6.297, 1.924, 1.11], [3.192, 10.366, 5.78], [1.108, 7.918, 3.383], [6.85, 10.882, 10.541], [2.032, 9.512, 8.553], [6.488, 6.491, 4.002], [9.376, 9.555, 0.734], [9.476, 1.098, 5.531], [4.123, 8.377, 3.656], [8.053, 3.921, 0.173], [1.165, 1.227, 5.21], [1.287, 6.771, 8.353], [4.027, 5.45, 7.952], [11.063, 6.565, 5.766], [10.74, 2.288, 10.818]]}}, "structure_relaxed_by_dft": {"cubic_cell_side_angstrom": 11.099, "positions_angstrom": {"Al": [[5.113, 10.41, 1.754], [8.142, 10.512, 7.605]], "Ge": [[6.766, 5.32, 9.145], [0.536, 5.062, 3.528], [3.516, 1.66, 1.076], [6.012, 4.393, 6.007], [4.014, 2.056, 6.471], [7.659, 6.668, 0.886]], "Na": [[8.589, 3.998, 3.414], [3.79, 3.926, 3.65], [10.067, 4.582, 8.705], [1.933, 10.287, 0.363], [4.487, 7.593, 10.221], [1.217, 3.766, 6.526], [9.615, 7.634, 8.645], [10.795, 5.994, 0.475], [4.181, 10.919, 9.202], [6.491, 1.038, 4.59], [2.771, 2.691, 9.186], [6.655, 2.119, 8.592]], "O": [[5.067, 2.542, 1.264], [4.986, 5.507, 8.957], [0.946, 10.594, 8.876], [9.074, 7.755, 0.855], [4.701, 6.707, 3.786], [1.03, 8.204, 7.859], [6.847, 1.16, 10.837], [0.386, 6.25, 9.544], [0.2, 9.226, 3.018], [3.352, 3.825, 7.363], [9.814, 10.954, 4.55], [5.031, 8.976, 2.67], [6.882, 4.156, 7.488], [0.906, 1.477, 3.368], [0.294, 1.815, 0.759], [5.199, 2.928, 5.407], [2.84, 8.998, 9.752], [8.937, 8.591, 4.037], [4.834, 5.679, 6.347], [8.3, 5.997, 8.891], [3.013, 1.157, 10.647], [7.714, 9.419, 6.35], [10.609, 9.626, 10.863], [0.301, 5.863, 6.991], [8.678, 0.863, 6.825], [3.825, 8.951, 5.07], [0.593, 2.98, 9.309], [8.555, 2.204, 4.59], [8.002, 9.815, 10.869], [2.464, 2.892, 1.861], [7.042, 6.692, 2.513], [1.9, 4.714, 4.427], [0.491, 6.565, 2.536], [10.042, 0.897, 9.852], [5.436, 10.096, 0.007], [9.501, 9.824, 8.466], [4.517, 1.621, 8.035], [4.368, 0.395, 5.612], [6.802, 10.735, 8.76], [2.452, 2.18, 5.537], [8.607, 5.171, 0.955], [6.377, 0.483, 2.246], [9.53, 3.265, 10.664], [0.646, 7.532, 4.959], [9.358, 7.328, 6.241], [10.239, 5.378, 4.638], [6.923, 7.355, 5.078], [2.982, 9.979, 7.327], [2.543, 8.054, 3.023], [6.989, 3.892, 10.244], [9.228, 10.23, 2.004], [2.736, 6.265, 8.052], [7.67, 2.835, 1.494], [11.037, 1.676, 5.773], [3.601, 0.167, 2.008], [11.085, 3.833, 2.375], [6.607, 4.902, 4.394], [6.457, 6.617, 10.767], [1.824, 10.785, 5.117]], "Si": [[9.826, 9.81, 3.452], [10.542, 10.524, 9.449], [0.894, 2.484, 2.103], [8.218, 8.228, 5.452], [6.491, 1.738, 1.237], [3.274, 10.31, 5.76], [0.993, 7.875, 3.403], [6.76, 10.687, 10.371], [1.987, 9.38, 8.479], [6.305, 6.449, 3.91], [9.25, 9.365, 0.642], [9.45, 1.227, 5.435], [4.038, 8.203, 3.651], [8.176, 3.771, 0.241], [1.28, 1.214, 4.942], [1.166, 6.619, 8.235], [3.961, 5.277, 7.671], [10.674, 6.552, 5.703], [10.794, 2.251, 10.368]]}}, "run_times": ["melt and quench on the learned potential PET-MAD-S 1.6 (with VASP's single points, to correct its pressure), 6 runs (98 to 102 atoms): 3,719 to 7,764 s each on 4 vCPUs (AMD EPYC, Intel Xeon).", "r²SCAN+rVV10 relaxation in VASP, 6 runs (98 to 102 atoms): 538 to 2,276 s each on 16 vCPUs (AMD EPYC, Intel Xeon).", "r²SCAN response to a field in VASP, 4 runs (98 to 102 atoms): 989 to 1,624 s each on 16 vCPUs (AMD EPYC, Intel Xeon).", "r²SCAN+rVV10 force constants in VASP, 4 runs (98 to 102 atoms): 736 to 1,202 s each on 16 vCPUs (AMD EPYC, Intel Xeon).", "r²SCAN+rVV10 elastic constants in VASP, 6 runs (98 to 102 atoms): 1,299 to 2,147 s each on 16 vCPUs (AMD EPYC, Intel Xeon).", "HSE06 levels in VASP, 4 runs (98 to 102 atoms): 195 to 409 s each on 16 vCPUs (AMD EPYC).", "r²SCAN optical spectrum in VASP, 4 runs (98 to 102 atoms): 697 to 1,074 s each on 16 vCPUs (AMD EPYC, Intel Xeon).", "r²SCAN response to a field in VASP (again, by damped steps, as the Born charges had missed their sum rule) (101 atoms): 2,657 s on 16 vCPUs (AMD EPYC)."]}